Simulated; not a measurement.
{"formula": "Hf5C4N", "space_group": "Immm", "property": "orbital make-up of the electronic states", "method": {"name": "r²SCAN, with Löwdin's projections of the states", "program": "our DFT code", "known_error": "In our tests on 61 crystals, our DFT code and VASP agreed within 0.05 eV on a centre and 1 point on a share nine times in ten, but another choice of orbitals often changes a share by 10 to 60% of itself, and typically moves a centre by 0.1 eV, or by 0.3 for an early metal's d and 0.7 for a metal's p."}, "notes": ["Our DFT code projects the states on free atoms' orbitals, made orthogonal by Löwdin's method, and our own script averages over energy, so counts and shares are approximate.", "A shell's centre is the mean energy of the middle 80% of its filled states, over all its element's atoms, and its marks are the means around their 10% and 90% points. Its count includes its share of the bonds, so a formally empty shell has one too.", "What a shell has below the lowest energy that is counted, as in the 2s bands of N, O and F, is left out, so its count can be short.", "Energies are from the Fermi level, and states are counted down to −12 eV. A shell may have gaps between its marks, so its centre is a mean and needn't be a level. Weight in a distant band can pull a mark far out, and the centre too.", "Densities of states are of both spins, and are converged to about 5%, except beside narrow peaks and in dips. Those at the Fermi level are averaged over about 0.1 eV, so beside a steep edge they take in its tail.", "The rest of the states lies in shells that aren't named, such as most elements' outer s, or in no orbital, as between the atoms. Most metals' empty p shells aren't projected on, so their neighbours' counts and shares take in part of that weight.", "These states are calculated without spin–orbit coupling, which would split Hf 5d."], "values": {"filled_shells": {"Hf 5d": {"electrons_per_atom": 2.6, "centre_eV": -4.08, "lower_mark_eV": -9.6, "upper_mark_eV": -1.8}, "C 2p": {"electrons_per_atom": 3.4, "centre_eV": -3.32, "lower_mark_eV": -5.3, "upper_mark_eV": -1.7}, "N 2p": {"electrons_per_atom": 4.2, "centre_eV": -4.77, "lower_mark_eV": -6.2, "upper_mark_eV": -2.8}}, "states_at_the_fermi_level_per_eV_per_atom": 0.14, "mean_states_per_eV_per_atom_in_ranges_from_the_fermi_level": {"−1.5 to 0 eV": 0.13, "−0.3 to 0 eV": 0.13, "0 to 0.3 eV": 0.14, "0 to 1.5 eV": 0.21}, "shares_at_the_fermi_level_percent": {"Hf 5d": 59, "C 2p": 32, "N 2p": 5, "the rest": 4}, "states_at_the_fermi_level_per_eV_per_atom_of_its_element": {"Hf 5d": 0.17, "C 2p": 0.12, "N 2p": 0.069}}, "structure": {"cell": {"a": 3.268, "b": 4.615, "c": 16.346}, "sites": [["Hf", "2a", 0, 0, 0], ["Hf", "4i", 0, 0, 0.2], ["Hf", "4i", 0, 0, 0.3982], ["C", "4j", 0.5, 0, 0.0986], ["C", "4j", 0.5, 0, 0.3018], ["N", "2d", 0.5, 0, 0.5]], "relaxed_in": "r²SCAN", "starting_structure": "a calculated one from the Alexandria database"}, "ground_state": {"method": "r²SCAN", "program": "our DFT code", "energy_above_hull_meV_per_atom": 0, "magnetic_order": "none"}, "notes_on_the_results": {"notes": ["Within 1.5 eV of the Fermi level the density of states, per eV and atom and averaged over about 0.1 eV, is highest (0.29) at +1.40 eV. Within 1.5 eV of the Fermi level it is lowest (0.11) at −0.85 eV."]}, "run_times": {"this_property": ["Our DFT code, r²SCAN single point with density of states (10 atoms, 11×11×11 k-mesh, 20×20×20 k-mesh for the density of states): 61 s on 16 vCPUs (AMD EPYC)."]}}